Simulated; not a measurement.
{"formula": "Co2NbSn", "space_group": "Fm-3m", "property": "phonon spectrum", "method": {"name": "harmonic phonons by finite displacements in r²SCAN", "program": "The DFT code for the forces and phonopy 4.13 for the interpolation, with our own scripts for the force constants and sums", "known_error": "In our tests on crystals that r²SCAN makes magnetic metals, the highest optical frequency at Γ, without any longitudinal shift, was typically 4% from the measured one and at worst 19% (12 crystals), but it gave a stable ferromagnet (hcp Co) a large imaginary mode in two programs."}, "notes": ["The force constants are from frozen waves at 6 distinct wavevectors, on a superlattice that is at least 12 Å across.", "The electrons are smeared by 0.15 eV, which weakens any anomaly that comes from the Fermi surface.", "The sums over the modes are given whether or not the crystal survives to each temperature, and leave out anharmonicity, thermal expansion, the electrons' part and the spins' part.", "The k-points can move a metal's low modes far: in our tests a denser mesh raised one by half in one metal, and made a large imaginary one real in another.", "The spectrum is that of this magnetic state, and weak moments that the real metal lacks could hide an instability.", "An instability that the Fermi surface causes between the calculated wavevectors could be missed, as could a weak one to a uniform strain.", "The Debye temperature is that of a Debye spectrum with the same mean frequency, and can lie far from the usual one, which rests on the sound waves.", "The dispersion's lines are in the reciprocal axes of the conventional cell, and run from Γ up to the wave that doubles the primitive cell. A point with * is interpolated, which is least sure for the lowest branches, and can make a real mode imaginary.", "The values leave out spin–orbit coupling.", "The remaining notes are on the crystal's structure and ground state.", "r²SCAN puts the magnetic metals Cr, Fe and Co too low in energy beside many of their compounds, so one that has been made can seem unstable, most of all where that element is among its competing phases.", "r²SCAN can give a metal moments that are too large, or that the real one lacks, and can choose the wrong order."], "values": {"has_imaginary_modes": false, "highest_frequency_cm-1": 245, "optical_frequencies_at_gamma_cm-1": [180, 180, 180, 205, 205, 205, 205, 205, 205], "frequencies_at_zone_boundary_cm-1": {"X": [110, 110, 123, 151, 151, 186, 186, 189, 191, 230, 245, 245], "L": [116, 116, 130, 130, 151, 178, 203, 204, 204, 215, 223, 223]}, "dispersion_cm-1": {"(ζ, 0, 0)": {"ζ = 0": [0, 0, 0, 180, 180, 180, 205, 205, 205, 205, 205, 205], "ζ = 1/4*": [44, 44, 71, 170, 170, 175, 198, 198, 204, 211, 218, 218], "ζ = 1/2": [85, 85, 129, 151, 151, 158, 197, 197, 199, 224, 231, 231], "ζ = 3/4*": [110, 110, 131, 142, 142, 176, 192, 192, 192, 230, 241, 241], "ζ = 1": [110, 110, 123, 151, 151, 186, 186, 189, 191, 230, 245, 245]}, "(ζ, ζ, 0)": {"ζ = 0": [0, 0, 0, 180, 180, 180, 205, 205, 205, 205, 205, 205], "ζ = 1/4*": [53, 61, 103, 156, 166, 174, 198, 201, 206, 211, 219, 222], "ζ = 1/2": [88, 103, 116, 158, 161, 187, 194, 195, 195, 221, 224, 233], "ζ = 3/4*": [107, 108, 120, 148, 160, 173, 188, 189, 205, 233, 236, 238], "ζ = 1": [110, 110, 123, 151, 151, 186, 186, 189, 191, 230, 245, 245]}, "(ζ, ζ, ζ)": {"ζ = 0": [0, 0, 0, 180, 180, 180, 205, 205, 205, 205, 205, 205], "ζ = 1/8*": [36, 36, 65, 170, 176, 176, 201, 201, 201, 212, 212, 217], "ζ = 1/4*": [68, 68, 123, 154, 165, 165, 201, 201, 203, 218, 218, 223], "ζ = 3/8*": [97, 97, 144, 147, 147, 177, 191, 203, 203, 222, 222, 224], "ζ = 1/2": [116, 116, 130, 130, 151, 178, 203, 204, 204, 215, 223, 223]}}, "density_of_states": {"bin_width_cm-1": 20, "percent_of_modes": [0, 0, 1, 2, 4, 12, 7, 11, 10, 20, 11, 20, 2]}, "mean_frequency_cm-1": 173, "mean_frequency_by_element_cm-1": {"Co": 182, "Nb": 172, "Sn": 154}, "debye_temperature_of_the_mean_frequency_K": 331, "widest_gap_cm-1": 0, "zero_point_energy_meV_per_atom": 32.1, "vibrational_free_energy_meV_per_atom": {"50 K": 32, "100 K": 29, "200 K": 12, "298 K": -15, "600 K": -143, "1000 K": -371}, "vibrational_entropy_J_per_K_mol_atoms": {"50 K": 2.0, "100 K": 9.2, "200 K": 22.3, "298 K": 31.4, "600 K": 48.3, "1000 K": 60.9}, "isochoric_heat_capacity_J_per_K_mol_atoms": {"50 K": 5.5, "100 K": 15.3, "200 K": 21.8, "298 K": 23.5, "600 K": 24.6, "1000 K": 24.8}, "isochoric_specific_heat_at_298_K_J_per_g_K": 0.285, "mean_on_site_force_constant_N_per_m": {"Co": 121, "Nb": 173, "Sn": 187}, "rms_displacement_along_one_axis_at_298_K_Å": {"Co": 0.072, "Nb": 0.062, "Sn": 0.064}, "rms_displacement_along_one_axis_at_0_K_Å": {"Co": 0.041, "Nb": 0.034, "Sn": 0.033}}, "structure": {"cell": {"a": 6.161}, "sites": [["Co", "8c", 0.25, 0.25, 0.25], ["Nb", "4a", 0, 0, 0], ["Sn", "4b", 0.5, 0.5, 0.5]], "relaxed_in": "r²SCAN", "starting_structure": "a measured one from the Crystallography Open Database"}, "ground_state": {"method": "r²SCAN", "program": "dft", "energy_above_hull_meV_per_atom": 95, "magnetic_order": "ferromagnetic"}, "notes_on_the_results": {"notes": ["The zone's boundary is listed only where a wave doubles the cell. The softest mode there has 63% of its kinetic energy on Sn and 36% on Co, and moves the atoms mostly across the wavevector. Sn moves furthest.", "The spectrum has no gap wider than 6 cm⁻¹.", "The forces are those of its calculated ferromagnetic order at 0 K."]}, "run_times": {"this_property": ["r²SCAN single point (4 atoms, 3,456 k-points, spin-polarised): 23 s on 4 vCPUs (Intel Xeon).", "r²SCAN single point, 11 runs (spin-polarised): from 68 s (4 atoms, 3,456 k-points) to 8.1 min (16 atoms, 864 k-points) on 16 vCPUs (Intel Xeon), summing to 49 min.", "phonopy, phonon spectrum and thermal properties from given force constants (4 atoms): 1 s on 4 vCPUs (Intel Xeon).", "phonopy, phonon density of states from given force constants (4 atoms): 2 s on 4 vCPUs (Intel Xeon).", "phonopy, phonon dispersion from given force constants (4 atoms): 1 s on 4 vCPUs (Intel Xeon).", "Together these used 13 vCPU-hours."]}}